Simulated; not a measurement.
{"formula": "NaCeBrCl4", "space_group": "C2/m", "property": "Bader charges", "method": {"name": "r²SCAN+rVV10, with Bader's analysis of the density", "program": "our DFT code", "known_error": "In our tests on over 100 crystals, our DFT code's and VASP's mean charges of an element differed by 0.01 e in the median, and by about 0.3 e at most, in perchlorates, where our DFT code's match a calculation with all the electrons."}, "notes": ["Sites are numbered by element in the order of the structure's list, and are given only where an element's atoms differ by 0.05 e or more.", "A Bader charge is not an oxidation state: in a salt it's usually smaller, and in an alloy it also counts how the atoms share the space.", "Our own script averages the atoms' charges, and gives any maximum of the density on a bond between two like atoms of a non-metal or metalloid to those atoms.", "The remaining notes are on the crystal's structure and ground state.", "The gap of a halide in r²SCAN+rVV10 is typically 25 to 35% too narrow, by our tests."], "caution": "The crystal's structure or ground state is in some doubt; see the notes after the results.", "values": {"mean_charges_e": {"Na": 0.89, "Ce": 2.17, "Br": -0.51, "Cl": -0.64}, "charges_of_unlike_sites_e": {"Cl1": -0.7, "Cl2": -0.62, "Cl3": -0.62}, "mean_basin_volumes_Å3": {"Na": 9.9, "Ce": 18.4, "Br": 36.8, "Cl": 36.2}}, "structure": {"cell": {"a": 12.148, "b": 8.646, "c": 8.724, "beta": 104.53}, "sites": [["Na", "4i", 0.1181, 0, 0.3781], ["Ce", "4i", 0.3396, 0, 0.8126], ["Br", "4i", 0.4184, 0, 0.1515], ["Cl", "4i", 0.1152, 0, 0.7012], ["Cl", "4i", 0.3461, 0, 0.5199], ["Cl", "8j", 0.1531, 0.2038, 0.1565]], "relaxed_in": "r²SCAN+rVV10", "starting_structure": "a calculated one from the Alexandria database"}, "ground_state": {"method": "r²SCAN+rVV10", "program": "our DFT code", "energy_above_hull_meV_per_atom": 102, "magnetic_order": "none"}, "notes_on_the_results": {"notes": ["The basins leave out 5% of the cell, where the density is under 0.001 electrons per bohr³.", "The remaining notes are on the crystal's structure and ground state.", "The crystal's relaxation moved far from the starting structure."]}, "run_times": {"this_property": ["Our DFT code, r²SCAN+rVV10 single point with Bader charges (14 atoms, 84 k-points): 33 s on 16 vCPUs (Intel Xeon)."]}}